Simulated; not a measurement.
{"formula": "V2O5", "space_group": "Pmmn", "property": "Raman spectrum", "method": {"name": "harmonic modes at Γ, from force constants by displacements in r²SCAN+rVV10, and Born charges and Raman tensors by perturbation theory in r²SCAN, with Placzek's formula for a powder's areas at 532 nm and 300 K, off resonance", "program": "The DFT code, with our own scripts for the modes, their symmetries and their areas", "known_error": "In our tests on 40 insulators, half of 110 measured Raman lines were met within 1.4%, and nine in ten within 7%; the line of largest area was the one that is measured strongest in 8 of 10 crystals (whose spectra we took from memory), and no efficiency was set against a measured one."}, "notes": ["Strongest means of largest area. Widths aren't calculated, and a narrow line may stand taller.", "Only a few kinds of bond are examined in naming a mode's motion, so it may also stretch others.", "The remaining notes are on the crystal's structure and ground state.", "A real form can lie above another if it is made at high pressure or temperature. DFT can also misrank two forms, as r²SCAN puts rutile above anatase, and hcp Co above bcc.", "In our tests on thirteen oxides of pentavalent V, the gap in r²SCAN was from 13% narrower than the measured one to 30% wider, and more often wider."], "caution": "Some of these results are doubtful; see the notes after them.", "values": {"lines_allowed_by_symmetry": 21, "strongest_line_cm-1": 153, "strongest_line_percent_of_area": 30, "strongest_line_efficiency_1e-9_per_cm_per_sr": 2300, "total_efficiency_1e-9_per_cm_per_sr": 7700, "lines": [{"frequency_cm-1": 115, "symmetry": "Ag", "area_percent_of_strongest": 6, "kinetic_energy_and_motion": "O 51%, V 49%"}, {"frequency_cm-1": 153, "symmetry": "B1g", "area_percent_of_strongest": 100, "kinetic_energy_and_motion": "V 69%, O 31%"}, {"frequency_cm-1": 153, "symmetry": "B3g", "area_percent_of_strongest": "<1", "kinetic_energy_and_motion": "V 62%, O 38%"}, {"frequency_cm-1": 155, "symmetry": "B2g", "area_percent_of_strongest": 7, "kinetic_energy_and_motion": "V 69%, O 31%"}, {"frequency_cm-1": 206, "symmetry": "B3g", "area_percent_of_strongest": 2, "kinetic_energy_and_motion": "O 64%, V 36%"}, {"frequency_cm-1": 210, "symmetry": "Ag", "area_percent_of_strongest": 6, "kinetic_energy_and_motion": "O 87%"}, {"frequency_cm-1": 227, "symmetry": "B2g", "area_percent_of_strongest": 1, "kinetic_energy_and_motion": "O 99%"}, {"frequency_cm-1": 298, "symmetry": "B1g", "area_percent_of_strongest": 20, "kinetic_energy_and_motion": "O 72%, V 28%"}, {"frequency_cm-1": 299, "symmetry": "B2g", "area_percent_of_strongest": 22, "kinetic_energy_and_motion": "O 73%, V 27%"}, {"frequency_cm-1": 320, "symmetry": "Ag", "area_percent_of_strongest": 5, "kinetic_energy_and_motion": "O 93%"}, {"frequency_cm-1": 327, "symmetry": "B3g", "area_percent_of_strongest": 3, "kinetic_energy_and_motion": "O 86%"}, {"frequency_cm-1": 364, "symmetry": "B3g", "area_percent_of_strongest": 3, "kinetic_energy_and_motion": "O 52%, V 48%"}, {"frequency_cm-1": 411, "symmetry": "Ag", "area_percent_of_strongest": 5, "kinetic_energy_and_motion": "O 77%, V 23%"}, {"frequency_cm-1": 479, "symmetry": "Ag", "area_percent_of_strongest": 20, "kinetic_energy_and_motion": "O 55%, V 45%"}, {"frequency_cm-1": 503, "symmetry": "B3g", "area_percent_of_strongest": 2, "kinetic_energy_and_motion": "O 98%"}, {"frequency_cm-1": 543, "symmetry": "Ag", "area_percent_of_strongest": 8, "kinetic_energy_and_motion": "O 61%, V 39%"}, {"frequency_cm-1": 703, "symmetry": "B1g", "area_percent_of_strongest": 50, "kinetic_energy_and_motion": "O 97%; stretches V–O"}, {"frequency_cm-1": 703, "symmetry": "B2g", "area_percent_of_strongest": 9, "kinetic_energy_and_motion": "O 97%; stretches V–O"}, {"frequency_cm-1": 975, "symmetry": "B3g", "area_percent_of_strongest": "<1", "kinetic_energy_and_motion": "O 83%, V 17%; stretches V–O"}, {"frequency_cm-1": 1035, "symmetry": "B3g", "area_percent_of_strongest": "<1", "kinetic_energy_and_motion": "O 78%, V 22%; stretches V–O"}, {"frequency_cm-1": 1036, "symmetry": "Ag", "area_percent_of_strongest": 65, "kinetic_energy_and_motion": "O 76%, V 24%; stretches V–O"}], "optical_modes_by_where_symmetry_allows_them": {"Raman": "7Ag + 3B1g + 4B2g + 7B3g", "infrared": "6B1u + 6B2u + 3B3u", "neither Raman nor infrared": "3Au"}, "mean_electronic_permittivity": 5.26}, "measured": ["The measured highest Raman-active phonon that isn't an LO mode is 994 cm⁻¹, by Raman spectroscopy, on a powder (Ruan et al., Nature Communications, 2022).", "A measured frequency includes anharmonicity, which a harmonic one leaves out, and a mode that the measurement doesn't see can lie higher.", "Measured: electronic permittivity 4."], "structure": {"origin_choice": 2, "cell": {"a": 3.535, "b": 11.564, "c": 4.222}, "sites": [["V", "4e", 0.25, 0.1018, 0.1118], ["O", "2a", 0.25, 0.25, 1.0064], ["O", "4e", 0.25, 0.1032, 0.4852], ["O", "4e", 0.25, 0.5687, 0.9962]], "relaxed_in": "r²SCAN+rVV10", "starting_structure": "a calculated one from the Materials Project"}, "ground_state": {"method": "r²SCAN+rVV10", "program": "dft", "energy_above_hull_meV_per_atom": 13, "magnetic_order": "none"}, "notes_on_the_results": {"notes": ["In the vibration at 153 cm⁻¹, with the largest move of an atom taken as 0.1 Å, the first-order changes of length include −0.05 to +0.05 Å for V–O (1.58 to 1.87 Å long, and changing most at 1.87).", "With a least direct gap of only 2.37 eV in r²SCAN+rVV10, the Raman strengths are rough, and in our test a gap of 1.2 eV gave ZnO the wrong strongest line. They grow fast as a gap narrows, so any error in the gap shows in them, and a laser of 2.33 eV that is near the real gap, or above it, gives other strengths, by resonance.", "A separate calculation of its harmonic spectrum, by frozen waves, found no imaginary mode at its own wavevectors.", "The remaining notes are on the crystal's structure and ground state.", "The crystal's relaxation moved far from the starting structure.", "The crystal lies 13 meV per atom above another structure of this formula, one from our own calculations in space group P4/n."]}, "run_times": {"this_property": ["r²SCAN+rVV10 finite-difference Γ-point phonons with their ground state (14 atoms, 100 k-points): 51 s on 16 vCPUs (AMD EPYC).", "r²SCAN DFPT permittivity and Born charges with their ground state (14 atoms, 100 k-points, further k-points of its own for the field's response): 14 s on 16 vCPUs (AMD EPYC).", "r²SCAN DFPT Raman tensors and χ⁽²⁾ with their ground state (14 atoms, 84 k-points, further k-points of its own for the field's response): 43 s on 16 vCPUs (AMD EPYC).", "Together these used 29 vCPU-minutes."]}}